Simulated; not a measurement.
{"formula": "Sc4C3", "space_group": "I-43d", "property": "surface energy and band edges", "of": {"face": "(3 1 0)", "terminations": ["C, with Sc at 0.35 Å beneath it as cut", "Sc, with ScC2 at 0.49 Å beneath it as cut"]}, "method": {"name": "r²SCAN on a slab", "program": "dft"}, "notes": ["The cut breaks 29.3 Sc–C (2.25 to 2.78 Å) bonds per nm², for the two new faces together.", "The slab's two sides differ, so its energy and stress are their means, and any pair of numbers is in the order of the terminations.", "The slab is bare and stoichiometric. A learned potential (PET-OMat) chose its cut.", "The remaining notes are on the crystal's structure and ground state.", "In an intermetallic compound, boride, carbide or silicide of a transition metal, the gap in r²SCAN can be too wide as well as too narrow."], "caution": "Some of these results are doubtful; see the notes after them.", "structure": {"cell": {"a": 7.203}, "sites": [["Sc", "16c", 0.0491, 0.0491, 0.0491], ["C", "12a", 0.375, 0, 0.25]], "relaxed_in": "r²SCAN", "starting_structure": "a calculated one from the Materials Project", "slab": {"atoms": 112, "thickness_A": 18.2, "surface_cell": {"a": 7.2, "b": 11.95, "gamma": 107.5}}}, "values": {"mean_surface_energy_J_per_m2": null, "ionisation_energy_eV": null, "electron_affinity_eV": null}, "ground_state": {"method": "r²SCAN", "program": "dft", "energy_above_hull_meV_per_atom": 0, "magnetic_order": "none"}, "notes_on_the_results": {"notes": ["As cut, the slab has an electric field inside, from a polar cut or from charge that passes between its sides, and it wasn't relaxed. Another termination of this face needn't have one. Such a field tilts a slab's levels, and makes its energy depend on its thickness. So its figures are unreliable, and none is given as a value."], "on_the_method": {"known_error": "None applies, since it gives no value."}}, "run_times": {"this_property": ["The learned potential PET-OMat, first guess at the structure, which DFT may not use (14 atoms): 6 s on 4 vCPUs (AMD EPYC).", "The learned potential PET-OMat, screening and relaxations of candidate slabs, 4 runs (at most 128 atoms): from 45 s (1 face) to 6.7 min (9 faces) on 16 vCPUs, summing to 12 min.", "r²SCAN relaxation in a fixed cell, 6 runs (cell with vacuum): from 4.0 min (42 atoms, 25 k-points, 4 steps) to 16 min (70 atoms, 25 k-points, 7 steps) on 16 vCPUs, summing to 59 min.", "r²SCAN single point, 14 runs: from 43 s (42 atoms, 9 k-points, cell with vacuum) to 47 min (112 atoms, 40 k-points, cell with vacuum) on 16 vCPUs, summing to 1.7 h.", "r²SCAN single point, 6 runs (14 atoms): from 11 s (175 k-points) to 96 s (1,160 k-points) on 4 vCPUs (AMD EPYC), summing to 4.0 min.", "r²SCAN single point with band energies (70 atoms, 64 k-points, bands at 16 k-points, cell with vacuum): 15 min on 16 vCPUs (AMD EPYC).", "r²SCAN single point with band energies (14 atoms, 5×5×5 k-mesh, bands at 1 k-point): 4 s on 4 vCPUs (AMD EPYC).", "HSE06 single point with band energies (14 atoms, 5×5×5 k-mesh, bands at 2 k-points): 57 s on 16 vCPUs (AMD EPYC).", "HSE06 single point, 2 runs (cell with vacuum): 21 min (42 atoms, 9 k-points) and 26 min (56 atoms, 6 k-points) on 16 vCPUs (Intel Xeon).", "Together these used 63 vCPU-hours.", "These runs were for 5 cuts of its faces together."]}}